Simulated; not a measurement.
{"material": "amorphous Ge₂₇S₅₉Se₁₄", "family": "selector and phase-change alloys", "design": {"base": "S", "second": "Se", "second_percent": 14, "third": "Ge", "third_percent": 27, "fourth": null, "fourth_percent": 0}, "nominal_atomic_percent": {"Ge": 27.0, "S": 59.0, "Se": 14.0}, "method": "One cell of this glass, which learned potentials quenched from the melt and DFT then relaxed. One cell's values scatter about the glass's. The melts were cooled under a load, which was chosen to bring six trial glasses near their measured densities. So fast a quench leaves more disorder than a real glass has, and the composition may really crystallise or unmix. VASP then calculated the cells in r²SCAN+rVV10 at one k-point, without spin. A cell counts as relaxed if no force is over 0.15 eV/Å. A learned potential proposes how the ions follow a strain or a field, and directions in which it slides are pinned. That can leave one cell's modulus a fifth too high. The moduli are Voigt's averages, an upper bound. Neighbours are counted within 0.4 Å of the sum of their covalent radii but not across four-membered rings, and their means are over the atoms. The mean bond length averages each kind of bond's median. The formation energy is from the elements' crystals and molecules, whose runs had their own cutoff and k-meshes, with no correction. The electrons' responses are plain r²SCAN's. The spectrum is of independent electrons on a finer mesh, with the empty bands raised by HSE06's shift. Tauc's line is fitted where α is 100,000 to 400,000 per cm. The index is at 1550 nm, from that spectrum alone. The index leaves out the defects' absorption, below the Tauc gap or under 0.25 eV in r²SCAN. A nearly gapless cell's index can be a fifth from the others'.", "check_against_measurements": {"summary": "Against measurements on chalcogenide films and glasses, this method's mean error, and its root-mean-square error in a change, were: density 3% low and 4% (32 cases, and 1 with no value); Young's modulus 14% low and 20% (32 cases); index 7% high and 11% (18 cases); dielectric constant κ 4% high and 24% (8 cases, and 2 with no value); Tauc gap 22% low and 29% (27 cases). Over amorphous materials of all sorts, they were 1% high and 2% for 50 bond lengths, and 1% high and 13% for 53 coordination numbers. Between like materials the Tauc gap did no better than predicting no change. There were too few cases to judge dielectric constant κ. No formation energy or thermal conductivity was compared.", "properties": {"density": {"bar": "met", "least_change_taken_as_resolved": "10%"}, "Young's modulus": {"bar": "missed, with an error in a change of 20%, against a bar of 13% and 44% for predicting no change", "least_change_taken_as_resolved": "22%"}, "refractive index": {"bar": "missed, with an error in a change of 11%, against a bar of 3.5% and 22% for predicting no change", "least_change_taken_as_resolved": "13%"}, "mean bond length": {"bar": "missed, with an error in a change of 2.7% among films, against a bar of 2% and 22% for predicting no change", "least_change_taken_as_resolved": "4%"}, "mean coordination number": {"bar": "missed, with an error in a change of 13% (15% among films), against a bar of 10% and 69% for predicting no change", "least_change_taken_as_resolved": "17%"}}, "failed": {"Tauc gap, between like materials": "an error in a change of 29%, against a bar of 9% and 24% for predicting no change"}}, "atoms_in_the_cell": {"Ge": 27, "S": 59, "Se": 14}, "density_g_per_cm3": 2.894, "youngs_modulus_gpa": 12.517, "mean_coordination": 2.54, "mean_bond_length_angstrom": 2.243, "formation_energy_ev_per_atom": -0.214, "bulk_modulus_gpa": 11.199, "shear_modulus_gpa": 4.764, "failures": [], "structure_from_the_learned_potential": {"cubic_cell_side_angstrom": 14.145, "positions_angstrom": {"Ge": [[1.612, 9.134, 1.149], [3.88, 8.92, 10.345], [5.696, 3.825, 10.143], [0.02, 11.931, 6.213], [11.237, 5.2, 10.829], [11.715, 10.762, 9.8], [12.619, 10.724, 1.915], [4.43, 7.602, 2.239], [2.684, 12.134, 14.047], [7.107, 11.912, 6.687], [5.82, 2.282, 4.038], [4.344, 1.011, 13.602], [12.917, 3.829, 1.316], [6.942, 3.57, 7.495], [1.851, 7.427, 8.054], [2.868, 2.504, 11.591], [1.732, 0.896, 6.41], [9.116, 5.464, 5.7], [4.898, 13.823, 6.03], [1.208, 4.37, 6.146], [7.37, 7.181, 4.194], [13.762, 3.763, 12.674], [12.402, 5.08, 4.261], [4.458, 8.069, 13.602], [8.536, 3.826, 12.486], [7.016, 2.305, 1.331], [12.331, 7.978, 8.944]], "S": [[11.944, 2.949, 13.662], [10.009, 13.826, 4.355], [2.761, 9.326, 7.234], [3.471, 3.991, 10.07], [13.561, 9.037, 0.787], [5.494, 8.08, 11.642], [2.247, 7.73, 2.737], [13.625, 12.765, 1.734], [13.486, 13.228, 13.923], [2.084, 2.64, 5.068], [1.383, 13.275, 5.051], [3.542, 0.411, 7.649], [13.096, 12.509, 9.472], [9.097, 3.59, 6.909], [14.098, 10.067, 4.904], [4.451, 11.488, 12.766], [11.354, 9.681, 7.875], [3.995, 0.573, 11.436], [4.674, 6.142, 0.564], [9.024, 12.054, 3.958], [6.451, 5.37, 8.735], [0.666, 4.495, 0.343], [8.495, 8.73, 3.079], [7.81, 1.618, 3.314], [6.51, 0.681, 14.036], [4.43, 0.536, 4.05], [10.702, 6.463, 9.095], [9.235, 2.458, 10.835], [5.163, 7.247, 4.279], [12.236, 10.061, 4.058], [12.002, 13.519, 4.485], [8.608, 8.981, 13.83], [10.502, 9.714, 13.573], [13.381, 2.298, 2.878], [3.509, 3.064, 13.647], [7.063, 0.006, 6.537], [8.659, 12.674, 9.439], [6.343, 4.098, 12.26], [8.921, 11.022, 5.727], [12.196, 12.929, 6.486], [5.232, 3.378, 2.176], [11.826, 5.546, 2.167], [0.387, 5.631, 4.485], [13.864, 7.059, 7.587], [5.502, 3.647, 5.778], [7.843, 7.18, 6.378], [6.438, 2.03, 9.028], [10.673, 11.168, 0.882], [3.023, 14.085, 0.879], [8.243, 5.192, 3.666], [2.431, 11.06, 1.826], [11.183, 2.98, 10.451], [9.68, 5.723, 12.328], [2.092, 7.573, 10.262], [13.329, 5.598, 11.425], [8.759, 3.441, 0.541], [7.138, 11.348, 8.85], [2.293, 8.518, 13.257], [5.313, 9.315, 1.104]], "Se": [[8.826, 7.469, 1.248], [11.21, 6.514, 5.656], [4.731, 8.814, 8.109], [5.008, 11.474, 5.704], [12.892, 9.042, 10.965], [0.642, 11.462, 8.501], [9.78, 11.579, 10.973], [0.024, 3.663, 8.084], [11.963, 2.769, 4.502], [3.499, 11.279, 10.788], [3.026, 5.725, 6.908], [13.886, 1.375, 7.615], [0.565, 2.008, 11.415], [0.768, 12.043, 12.646]]}}, "structure_relaxed_by_dft": {"cubic_cell_side_angstrom": 14.17, "positions_angstrom": {"Ge": [[1.625, 9.156, 1.158], [3.876, 8.92, 10.335], [5.721, 3.838, 10.167], [0.031, 11.986, 6.243], [11.258, 5.229, 10.82], [11.754, 10.791, 9.794], [12.648, 10.681, 1.99], [4.464, 7.652, 2.243], [2.713, 12.147, 14.022], [7.078, 11.95, 6.719], [5.825, 2.286, 4.052], [4.367, 1.033, 13.613], [12.897, 3.775, 1.295], [6.957, 3.55, 7.506], [1.839, 7.449, 8.047], [2.886, 2.528, 11.607], [1.715, 0.948, 6.412], [9.124, 5.418, 5.693], [4.876, 13.885, 6.048], [1.181, 4.406, 6.135], [7.393, 7.198, 4.221], [13.773, 3.754, 12.67], [12.424, 5.035, 4.246], [4.47, 8.086, 13.62], [8.568, 3.876, 12.521], [7.018, 2.365, 1.345], [12.361, 8.004, 8.947]], "S": [[11.936, 2.931, 13.624], [10.049, 13.831, 4.371], [2.764, 9.345, 7.232], [3.488, 4.03, 10.097], [13.59, 9.009, 0.83], [5.489, 8.08, 11.643], [2.283, 7.784, 2.768], [13.671, 12.708, 1.803], [13.533, 13.153, 14.013], [2.071, 2.68, 5.053], [1.359, 13.356, 5.048], [3.524, 0.47, 7.662], [13.116, 12.562, 9.493], [9.11, 3.535, 6.898], [0.034, 10.12, 4.923], [4.479, 11.522, 12.721], [11.409, 9.714, 7.86], [4.034, 0.603, 11.438], [4.702, 6.163, 0.577], [9.046, 12.069, 3.983], [6.469, 5.369, 8.729], [0.644, 4.446, 0.344], [8.559, 8.732, 3.108], [7.828, 1.65, 3.32], [6.54, 0.74, 14.059], [4.424, 0.546, 4.047], [10.697, 6.525, 9.109], [9.246, 2.5, 10.873], [5.179, 7.292, 4.294], [12.315, 10.0, 4.143], [12.037, 13.502, 4.489], [8.66, 8.96, 13.89], [10.528, 9.751, 13.637], [13.388, 2.238, 2.852], [3.521, 3.087, 13.673], [7.052, 0.026, 6.545], [8.649, 12.713, 9.471], [6.364, 4.134, 12.285], [8.892, 11.051, 5.755], [12.203, 12.931, 6.509], [5.194, 3.377, 2.194], [11.799, 5.492, 2.149], [0.374, 5.653, 4.443], [13.872, 7.052, 7.587], [5.499, 3.638, 5.805], [7.885, 7.154, 6.41], [6.432, 2.022, 9.056], [10.682, 11.134, 0.986], [3.036, 14.107, 0.838], [8.223, 5.192, 3.658], [2.458, 11.093, 1.8], [11.186, 3.009, 10.445], [9.725, 5.765, 12.352], [2.077, 7.58, 10.266], [13.366, 5.597, 11.412], [8.737, 3.55, 0.575], [7.115, 11.426, 8.905], [2.294, 8.528, 13.283], [5.348, 9.354, 1.082]], "Se": [[8.913, 7.452, 1.287], [11.223, 6.452, 5.658], [4.729, 8.802, 8.099], [4.951, 11.53, 5.775], [12.935, 9.068, 10.967], [0.664, 11.55, 8.527], [9.799, 11.557, 10.954], [14.161, 3.711, 8.069], [12.032, 2.726, 4.534], [3.471, 11.269, 10.782], [3.011, 5.724, 6.922], [13.91, 1.404, 7.635], [0.586, 2.014, 11.409], [0.769, 11.984, 12.683]]}}, "run_times": ["melt and quench on a learned NEP in LAMMPS, and an anneal on PET-MAD-S 1.6, 6 runs (100 atoms): 1,205 to 1,343 s each on 4 vCPUs (AMD EPYC).", "r²SCAN+rVV10 relaxation in VASP, 6 runs (100 atoms): 263 to 1,731 s each on 16 vCPUs (AMD EPYC, Intel Xeon).", "r²SCAN response to a field in VASP, 4 runs (100 atoms): 2,112 to 3,272 s each on 16 vCPUs (AMD EPYC).", "r²SCAN+rVV10 elastic constants in VASP, 5 runs (100 atoms): 707 to 1,557 s each on 16 vCPUs (AMD EPYC, Intel Xeon).", "HSE06 levels in VASP, 4 runs (100 atoms): 128 to 263 s each on 16 vCPUs (AMD EPYC, Intel Xeon).", "r²SCAN optical spectrum in VASP, 4 runs (100 atoms): 347 to 704 s each on 16 vCPUs (AMD EPYC, Intel Xeon).", "r²SCAN+rVV10 force constants in VASP, 3 runs (100 atoms): 536 to 786 s each on 16 vCPUs (AMD EPYC, Intel Xeon).", "r²SCAN+rVV10 elastic constants in VASP, with no result: 919 s on 16 vCPUs (AMD EPYC)."]}